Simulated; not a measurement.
{"formula": "AgAlS2", "space_group": "I-42d", "property": "point defect", "of": {"defect": "P on S's site"}, "method": {"name": "HSE06 supercell at one k-point, with the atoms held where r²SCAN left them after a search in PBEsol, and corrected for its size, with a higher spin's energy counted from its closed shell's by a second code", "program": "VASP 6.6.1, with our DFT code for the band gap and the permittivities, our DFT code for the energy of a higher spin against its closed shell, and pydefect 0.10.1 for the correction", "known_error": "Only two deep acceptors' levels were checked, which were 0.06 and 0.13 eV deeper than measured. None of those checks against measurement had a state whose energy was counted from its closed shell's by a second code, as one is here."}, "notes": ["Charges from +1 to −1 were calculated, in a supercell of 48 atoms whose images lie 10.4 Å apart. There, at one mean-value k-point, away from Γ, VASP relaxed six defect structures with PBEsol, and then, with r²SCAN, the best at each charge that the defect held. A relaxation stops, often at its first step in the second functional, once it is predicted to gain under 4 meV more in the first or 8 meV in the second, and that gain is counted. One that runs out of steps may have up to 50 meV left. The size correction (after Kumagai and Oba) uses a static permittivity of 7.5 to 7.7 by axis.", "The remaining notes are on the crystal's structure and ground state.", "r²SCAN puts Cu's and Ag's filled d levels too high, so such a compound's gap is typically 0.6 to 1.1 eV too narrow, and can close."], "caution": "Some of these results are doubtful; see the notes after them.", "structure": {"cell": {"a": 5.732, "c": 10.34}, "sites": [["Ag", "4a", 0, 0, 0], ["Al", "4b", 0, 0, 0.5], ["S", "8d", 0.2953, 0.25, 0.125]], "relaxed_in": "r²SCAN", "starting_structure": "a measured one from the Crystallography Open Database"}, "values": {"host_band_gap_eV": 3.15, "stable_charges": [1, 0, -1], "transition_levels": [{"charges": "+1/0", "above_valence_band_eV": 0.22, "below_conduction_band_eV": 2.94}, {"charges": "0/-1", "above_valence_band_eV": 1.42, "below_conduction_band_eV": 1.73}]}, "ground_state": {"method": "r²SCAN", "program": "our DFT code", "energy_above_hull_meV_per_atom": 0, "magnetic_order": "none"}, "notes_on_the_results": {"notes": ["VASP then ran HSE06 on four of the defect's structures and on the perfect cell, with the atoms held. Those are the states that were stable in r²SCAN or might become so, and the hybrid hasn't tested any other charge. The valence-band top is the perfect cell's highest level, moved by r²SCAN's step from its k-point to the true top, and the gap of 3.2 eV is HSE06's by our DFT code.", "As the Fermi level rises through the gap, the defect's charge goes from +1 to 0, then −1. (+1/0) lies 0.22 eV above the valence-band top and 2.94 eV below the conduction-band bottom. (0/−1) lies 1.42 eV above the valence-band top and 1.73 eV below the conduction-band bottom.", "Counting from the valence-band top, the study from r²SCAN's energies, in the same gap, has (+1/0) at 0.46 eV; (0/−1) at 1.55 eV.", "At a charge of −1, it has 2 Al at 2.25 Å and 2 Ag at 2.43 Å, where S had 2 Al at 2.26 Å and 2 Ag at 2.57 Å. At a charge of 0, with one unpaired electron and 42% of the atoms' spin on one P, it has 2 Al at 2.31 Å and 2 Ag at 2.44 Å, where S had 2 Al at 2.26 Å and 2 Ag at 2.57 Å. At a charge of +1, with two unpaired electrons and 36% of the atoms' spin on one P, it has 2 Al at 2.35 Å and 2 Ag at 2.46 Å, where S had 2 Al at 2.26 Å and 2 Ag at 2.57 Å.", "Where a closed shell's last filled and first empty orbitals lay close in energy and were at least partly localised, our DFT code relaxed it in r²SCAN both without spin and as a triplet. For the charge of +1, where they lay 0.13 eV apart, the triplet lies 0.50 eV higher than the closed shell once the spread carriers have moved with the band edges (0.06 eV lower before). So the spin at +1 is unsure in r²SCAN. Our DFT code then ran HSE06 on both spins, each held at its own structure in r²SCAN. The higher spin's energy is VASP's for the closed shell plus our DFT code's difference, and its atoms' spins are our DFT code's, by Hirshfeld's partition. In HSE06 the triplet at +1 is 0.10 eV lower than the closed shell, and takes its place. That is too near for HSE06 to settle the spin. At the closed shell's structure instead, the triplet lies 0.07 eV lower than the closed shell. No state with opposed spins and no net moment was sought.", "Each charge's spin was chosen in PBEsol, unless a triplet was run as above, and at a k-point that splits degenerate levels, so a higher one may be the true one. Only the nearest neighbours are listed, so longer bonds may be left out.", "HSE06 often makes so wide a gap too narrow, by a few tenths of an eV or, in the widest, by over 2 eV, so levels may lie further from one edge or both than is given, and one just inside the true gap may be missed."]}, "run_times": {"this_property": ["Our DFT code, r²SCAN single point (8 atoms, 75 k-points): 3 s on 4 vCPUs (AMD EPYC).", "Our DFT code, HSE06 single point with band energies (8 atoms, 75 k-points, bands at 2 k-points): 19 s on 16 vCPUs (AMD EPYC).", "Our DFT code, r²SCAN single point with band energies (8 atoms, 5×5×5 k-mesh, bands at 4 k-points): 4 s on 4 vCPUs (AMD EPYC).", "Our DFT code, r²SCAN DFPT Γ-point phonons, permittivity and Born charges with their ground state (8 atoms, 5×5×5 k-mesh, 5×5×5 k-mesh for the density and further k-points of its own for the field's response): 40 s on 16 vCPUs (Intel Xeon).", "pydefect, finite-size charge corrections, 16 runs: 2 to 6 s each on 4 vCPUs (AMD EPYC), summing to 43 s.", "Our DFT code, r²SCAN relaxation of a supercell's atoms, to compare its spins, 2 runs (48 atoms, 1 k-point): 71 s (2 steps) and 2.0 min (spin-polarised, 3 steps) on 4 vCPUs (Intel Xeon).", "Our DFT code, HSE06 single point of a supercell, to compare its spins, 3 runs (48 atoms, 1 k-point): from 2.2 min to 4.2 min (spin-polarised) on 4 vCPUs (Intel Xeon), summing to 10 min.", "Its runs, timed or not, include those on the perfect crystal, and the semilocal search for the defect's structures."]}}